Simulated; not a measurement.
{"formula": "ZrAsO4", "space_group": "Cm", "property": "electronic permittivity and Born charges", "method": {"name": "HSE06 perturbation theory, with the ions held, on the structure from r²SCAN", "program": "dft", "known_error": "In our tests of HSE06 on 19 crystals without moments, the electronic permittivity was typically 2% from the measured one, and at worst 35% too low."}, "notes": ["The indices and the reflectance, at normal incidence, hold well below the gap and above the vibrations, and the polarisability is by Clausius and Mossotti's relation. A single permittivity is a mean over directions, and the single index and the reflectance follow from the mean electronic permittivity. The principal indices are listed lowest first, and the birefringence is their spread.", "Tensors have x along a and y in the plane of a and b, and a Born tensor is that of the atom at its site's listed position, with a row for each direction of the field. An element's sites are numbered in the structure's order.", "The structure's stability wasn't tested in HSE06.", "The remaining notes are on the crystal's structure and ground state.", "The gap in r²SCAN is typically 20 to 30% too narrow, by our tests."], "values": {"electronic_permittivity": 3.49, "refractive_index": 1.87, "principal_refractive_indices": [1.812, 1.828, 1.957], "birefringence": 0.144, "reflectance_below_the_gap": 0.091, "electronic_polarisability_Å3_per_formula_unit": 9.66, "electronic_permittivity_tensor": [[3.83, 0, -0.03], [0, 3.28, 0], [-0.03, 0, 3.34]], "born_charges_e": [{"site": "Zr1", "mean": 5.73, "tensor": [[6.73, 0, 1.12], [0, 5.48, 0], [0.1, 0, 4.99]]}, {"site": "Zr2", "mean": 5.28, "tensor": [[6.48, 0, -0.11], [0, 5.15, 0], [0.3, 0, 4.2]]}, {"site": "As1", "mean": 2.77, "tensor": [[3.63, 0, -0.38], [0, 2.42, 0], [-0.28, 0, 2.27]]}, {"site": "As2", "mean": 4.05, "tensor": [[4.0, 0, -0.43], [0, 3.56, 0], [-0.05, 0, 4.57]]}, {"site": "O1", "mean": -1.99, "tensor": [[-1.17, 0, 0.22], [0, -1.24, 0], [0.32, 0, -3.56]]}, {"site": "O2", "mean": -2.75, "tensor": [[-5.55, 0, -1.41], [0, -1.19, 0], [-1.27, 0, -1.52]]}, {"site": "O3", "mean": -2.04, "tensor": [[-3.48, 0, -0.94], [0, -1.01, 0], [-0.61, 0, -1.64]]}, {"site": "O4", "mean": -2.28, "tensor": [[-4.44, 0, -1.58], [0, -0.9, 0], [-0.77, 0, -1.5]]}, {"site": "O5", "mean": -2.14, "tensor": [[-1.53, 0.4, 0.59], [0.42, -2.95, -0.49], [0.53, -0.34, -1.96]]}, {"site": "O6", "mean": -2.24, "tensor": [[-1.57, 0.34, 1.17], [0.28, -3.19, -0.56], [0.59, -0.11, -1.95]]}]}, "structure": {"cell": {"a": 8.721, "b": 6.669, "c": 6.525, "beta": 109.68}, "sites": [["Zr", "2a", 0, 0, 0], ["Zr", "2a", 0.4659, 0, 0.1937], ["As", "2a", 0.5447, 0, 0.7677], ["As", "2a", 0.9133, 0, 0.4271], ["O", "2a", 0.0278, 0, 0.689], ["O", "2a", 0.238, 0, 0.1572], ["O", "2a", 0.7157, 0, 0.3925], ["O", "2a", 0.7508, 0, 0.8863], ["O", "4b", 0.4712, 0.3129, 0.2909], ["O", "4b", 0.4924, 0.1815, 0.9395]], "relaxed_in": "r²SCAN", "starting_structure": "a calculated one from the Open Quantum Materials Database"}, "ground_state": {"method": "r²SCAN", "program": "dft", "energy_above_hull_meV_per_atom": 45, "magnetic_order": "none"}, "run_times": {"this_property": ["HSE06 single point (12 atoms, 18 k-points): 9 s on 16 vCPUs (AMD EPYC).", "HSE06 DFPT permittivity and Born charges with their ground state (12 atoms, 18 k-points, further k-points of its own for the field's response): 42 s on 16 vCPUs (Intel Xeon).", "Together these used 14 vCPU-minutes."]}}